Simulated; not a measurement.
{"formula": "MgZrTi3S8", "space_group": "R-3m", "property": "band gap", "method": {"name": "HSE06, without phonons or spin–orbit coupling", "program": "dft", "known_error": "In our tests on 44 magnetic insulators of 3d metals, HSE06 missed the measured gap, mostly an edge of absorption, by 0.7 eV on average, and was usually too wide."}, "notes": ["Whether the gap is direct is judged in the zone of the magnetic cell, which is twice as large as the crystal's primitive cell and folds its bands.", "HSE06 can hold up moments and open a false gap in a compound that is really a metal, as many with one d electron or a mixed valence are.", "The remaining notes are on the crystal's structure and ground state.", "Without a U, r²SCAN can turn an insulating sulfide or selenide with moments into a metal, as r²SCAN did GaV₄S₈ in our tests, though most such metals had no gap in HSE06 either."], "caution": "The crystal's structure or ground state is in some doubt; see the notes after the results.", "values": {"band_gap_eV": 0.2, "gap_type": "indirect", "least_direct_gap_eV": 0.4, "sizes_of_the_largest_moments_within_atomic_spheres_μB": {"Ti": 0.66}}, "structure": {"cell": {"a": 6.997, "c": 18.652}, "sites": [["Mg", "3a", 0, 0, 0], ["Zr", "3b", 0, 0, 0.5], ["Ti", "9d", 0.5, 0, 0.5], ["S", "6c", 0, 0, 0.24], ["S", "18h", 0.1621, 0.8379, 0.0878]], "relaxed_in": "r²SCAN", "starting_structure": "a calculated one, made by putting other elements into a structure from the Materials Project or the Crystallography Open Database and relaxing it with the learned potential PET-OMat"}, "ground_state": {"method": "r²SCAN", "program": "dft", "energy_above_hull_meV_per_atom": 23, "band_gap_eV": 0.0, "magnetic_order": "antiferromagnetic"}, "notes_on_the_results": {"notes": ["The remaining notes are on the crystal's structure and ground state.", "DFT often gives a metal weak moments that the real one lacks, so this one's may not be real."]}, "run_times": {"this_property": ["HSE06 single point with band energies, 5 runs (26 atoms, 30 k-points, spin-polarised): from 2.6 min (bands at 7 k-points) to 3.1 min (bands at 10 k-points) on 32 vCPUs (AMD EPYC), summing to 15 min.", "PBEsol+U single point, 2 runs (26 atoms, 9 k-points, spin-polarised): 20 to 29 s each on 4 vCPUs (AMD EPYC).", "PBEsol+U search for the lowest filling of the orbitals (26 atoms, 9 k-points, spin-polarised, light settings): 2.7 min on 4 vCPUs (AMD EPYC).", "Together these used 8.0 vCPU-hours."]}}